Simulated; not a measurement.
{"material": "amorphous SiO₂/largely crystalline HfO₂ with an oxide layer of 50% Al and 50% Tm", "family": "dipole layers between amorphous silica and largely crystalline hafnia", "design": {"dopant": "Tm", "codopant": "Al", "share": 50}, "added_cations_1e14_per_cm2": {"Al": 3.63, "Tm": 3.63}, "method": "Learned potentials made this structure. NEP89 quenched the two films, and PET-MAD relaxed them, and then, with every mass set to 25 u, melted the middle of the stack at 5000 K, held it at 3200 K for 4.5 ps, cooled it to 1400 K in 9 ps and then to 100 K, and relaxed it. r²SCAN in our DFT code at 500 eV (PAW, Γ point, dipole correction) then relaxed it for up to 12 steps, towards 0.12 eV/Å. Atoms tagged 0 stayed where the potentials put them, and those tagged 2 moved as one body. The undoped stacks' and crystalline oxides' values were calculated beforehand in our DFT code, with the same PAW files. A threshold shift is the vacuum step of a blank, which is the same stack with a layer of HfO₂, less this stack's. The learned potential is poor for open 4f shells, so it melted Lu in place of Tm, and only the DFT relaxation tells the two apart. There Tm is trivalent, with its 4f electrons held in the core, so their levels are left out of the gap.", "check_against_measurements": "This method missed its check: for six elements, differences between mean shifts were 0.32 V off, where 0.25 was allowed and predicting no change gives 0.44. That supports a large change's direction, and not its size. The other quantities are unchecked. Measured with Al alone, in other stacks: +40 mV for each 10¹⁴/cm² (Suarez-Segovia et al., IEEE Electron Device Letters), and +0.12 V for 0.56 nm of its oxide (Zheng et al., IEEE Transactions on Electron Devices, 2022). No measured shift was compared for Tm.", "limits": "There is no silicon channel, gate metal or fixed charge, and the layer was put at the interface by hand. The potentials have no explicit long-range electrostatics. PET-MAD's energies favour large dipoles more than r²SCAN's do, so it probably exaggerates differences between layers. The slab's free faces can set its gap. The melt's height is fixed by an assumed volume for each oxide, which the added thickness mostly repeats.", "note": "This is one small glass. Its step scatters from glass to glass by 0.6 to 1.2 V, depending on the layer, so only the mean of many is a prediction. A state's shares are as our DFT code divides it among the atoms, and another division would give other shares.", "caution": "Some of these results are doubtful; see the notes after them.", "zero_of_the_shifts": "The blank only adds HfO₂ to HfO₂, which should shift nothing, yet its vacuum step lies 0.26 ± 0.05 V from that of the stack with no layer, for an unknown cause. So the zero of these shifts is unsure by about that much, and those from the blank were mostly more negative than the measured ones. This layer's mean shift is negative from the blank and positive from the stack with no layer, so the calculation doesn't show which way it moves a threshold.", "threshold_shift_of_all_cells_V": {"mean": -0.088, "standard_error": 0.086, "cells": 127, "mean_from_the_stack_with_no_layer": 0.173}, "r2SCAN": {"vacuum_step_hafnia_less_silica_eV": -1.173, "slab_gap_eV": 4.002, "highest_filled_state_shares": {"Si": 0.02, "O": 0.95, "Hf": 0.01, "Tm": 0.01, "Al": 0.01}, "lowest_empty_state_shares": {"Si": 0.0, "O": 0.39, "Hf": 0.61, "Tm": 0.0, "Al": 0.0}, "threshold_shift_V": -0.693, "largest_force_left_eV_per_angstrom": 0.593, "dopants": {"Al": {"effective_coordination_number": 4.24, "oxygen_bond_angstrom": 1.806, "share_of_its_oxygens_on_Si": 0.41, "share_of_its_oxygens_on_Hf": 0.71}, "Tm": {"effective_coordination_number": 5.22, "oxygen_bond_angstrom": 2.243, "share_of_its_oxygens_on_Si": 0.47, "share_of_its_oxygens_on_Hf": 0.59}}, "Si_O_Si_bridges": 41, "oxygens_on_one_Si": 14, "O_O_bonds": 0}, "structure_from_the_learned_potentials": {"cell_angstrom": [10.5, 10.5, 29.0], "elements": "Si O O O O Si O Si O O O O O O O O Si O O O O Si Si O Si Si Si Si O O O O O O O O O Si O O O Si Si O O O Si O Si Si Si Si O O Si O O O O O O O Si Si O O Si Si O Si O O O O O O O Hf O O O O O O Hf Hf Hf Hf Hf Hf Hf O O Hf Hf Hf Hf Hf Hf Hf Hf Hf Hf O O O O O Hf O O O Hf O O Hf O O O O O O O O O O O O O Hf O O Hf O O O O O Hf O O O O O O O O Tm Al O Tm O Tm O O O Al O O O Al Tm O Al", "tags": "00000110011001011111111110001000100000011011111001110100100101001111111022111212111212111222212111111221221221112122111222122212221122221112211211111111111111111111", "positions_angstrom": [[9.438, 1.567, 7.486], [3.667, 6.087, 7.646], [10.252, 8.343, 5.866], [7.912, 2.169, 7.639], [0.241, 3.894, 8.768], [1.116, 8.012, 11.884], [7.799, 4.554, 13.696], [0.986, 3.529, 7.394], [6.335, 0.138, 7.401], [6.729, 6.24, 11.949], [6.817, 10.401, 15.423], [3.45, 8.221, 9.169], [4.907, 9.695, 5.509], [1.608, 2.01, 10.949], [9.073, 8.654, 8.365], [0.222, 5.419, 13.87], [0.771, 5.094, 12.346], [7.814, 1.531, 11.089], [10.195, 4.791, 11.208], [4.395, 10.153, 13.313], [4.043, 2.277, 12.273], [6.303, 7.347, 10.886], [6.534, 4.886, 12.756], [1.651, 6.434, 11.993], [9.643, 4.699, 9.675], [6.342, 1.71, 7.756], [2.511, 9.424, 8.579], [1.383, 8.343, 6.069], [0.463, 8.332, 13.282], [2.467, 2.821, 7.516], [5.47, 8.047, 7.449], [5.261, 2.635, 6.94], [6.372, 3.716, 11.612], [9.355, 0.16, 6.706], [1.267, 4.969, 6.72], [10.402, 2.577, 6.63], [9.43, 6.233, 9.106], [3.481, 10.419, 5.921], [10.253, 1.352, 8.88], [1.724, 10.299, 9.65], [5.498, 6.664, 9.628], [2.72, 5.62, 6.399], [5.459, 5.208, 15.496], [8.249, 3.869, 9.784], [6.103, 2.22, 9.318], [5.234, 8.339, 11.625], [2.44, 2.451, 12.296], [7.583, 8.795, 6.121], [6.082, 9.27, 6.586], [8.937, 0.994, 12.154], [3.974, 8.738, 12.578], [9.207, 7.741, 9.693], [2.229, 6.995, 5.636], [10.156, 0.35, 11.293], [9.071, 9.065, 6.777], [2.196, 9.582, 5.35], [9.539, 9.772, 15.463], [1.453, 8.596, 7.675], [3.56, 4.339, 5.733], [7.744, 7.962, 10.415], [3.37, 10.364, 7.561], [0.015, 8.066, 10.642], [4.518, 7.212, 8.458], [3.714, 2.834, 6.42], [3.7, 7.874, 13.967], [9.365, 2.296, 13.01], [8.061, 9.706, 14.632], [7.124, 2.85, 10.435], [5.289, 5.172, 13.846], [0.678, 0.918, 10.168], [8.282, 10.421, 13.162], [3.457, 1.497, 5.49], [0.224, 9.706, 21.623], [3.728, 1.932, 21.831], [3.933, 5.554, 16.082], [7.314, 3.215, 17.957], [5.022, 0.416, 19.185], [7.227, 0.46, 23.212], [5.36, 3.025, 20.042], [7.223, 9.706, 21.625], [7.936, 8.129, 14.414], [10.342, 3.534, 17.851], [1.992, 3.111, 20.032], [5.475, 6.867, 23.643], [6.828, 4.306, 19.46], [3.726, 0.458, 23.21], [8.95, 2.043, 18.43], [7.245, 9.937, 19.387], [1.733, 7.246, 17.95], [1.975, 8.297, 22.107], [8.976, 3.05, 22.127], [8.974, 4.424, 23.596], [1.976, 1.61, 23.647], [9.011, 7.227, 18.142], [5.476, 8.297, 22.107], [0.19, 9.903, 19.476], [2.396, 2.123, 15.589], [6.554, 1.87, 16.183], [5.8, 7.115, 18.034], [3.644, 2.013, 19.428], [3.744, 9.399, 19.498], [7.224, 5.717, 23.222], [3.725, 5.717, 23.221], [5.557, 8.4, 19.892], [8.974, 6.866, 23.642], [5.474, 9.671, 23.574], [7.456, 6.16, 18.94], [1.973, 4.424, 23.596], [5.476, 3.049, 22.128], [10.419, 0.653, 17.918], [0.43, 1.928, 15.767], [8.94, 0.617, 19.903], [0.225, 5.716, 23.22], [5.08, 5.265, 18.565], [3.723, 4.457, 21.642], [0.226, 0.46, 23.21], [7.315, 8.518, 17.89], [5.666, 3.722, 16.041], [0.152, 8.584, 17.862], [0.224, 4.458, 21.641], [5.475, 4.425, 23.596], [7.226, 4.459, 21.641], [1.926, 8.388, 19.845], [0.226, 1.935, 21.832], [8.978, 9.669, 23.575], [1.974, 6.866, 23.641], [3.457, 2.831, 17.621], [3.725, 7.18, 21.826], [0.224, 7.18, 21.824], [8.976, 8.296, 22.108], [2.247, 5.327, 18.364], [8.974, 3.457, 19.986], [1.977, 3.049, 22.127], [8.976, 1.609, 23.649], [7.225, 7.18, 21.824], [7.227, 1.935, 21.833], [2.342, 0.406, 19.4], [0.072, 6.315, 19.083], [0.528, 4.412, 19.466], [5.478, 1.609, 23.65], [1.976, 9.672, 23.576], [3.831, 8.212, 17.745], [8.988, 8.604, 19.896], [3.72, 9.705, 21.622], [1.585, 7.18, 15.976], [1.916, 4.069, 15.518], [2.081, 1.709, 13.685], [10.232, 4.027, 15.76], [8.003, 2.842, 13.926], [1.993, 4.034, 12.502], [2.495, 5.997, 14.52], [2.564, 8.802, 11.751], [9.856, 7.464, 14.803], [6.259, 6.431, 16.213], [4.393, 1.255, 15.341], [8.357, 2.618, 15.658], [4.874, 1.377, 13.534], [9.461, 6.151, 16.528], [7.391, 0.775, 17.863], [6.437, 2.062, 13.958], [3.682, 4.602, 17.595], [3.858, 9.563, 15.432], [2.067, 10.437, 16.052], [0.293, 0.228, 16.229]]}, "structure_after_r2SCAN": {"cell_angstrom": [10.5, 10.5, 29.0], "elements": "Si O O O O Si O Si O O O O O O O O Si O O O O Si Si O Si Si Si Si O O O O O O O O O Si O O O Si Si O O O Si O Si Si Si Si O O Si O O O O O O O Si Si O O Si Si O Si O O O O O O O Hf O O O O O O Hf Hf Hf Hf Hf Hf Hf O O Hf Hf Hf Hf Hf Hf Hf Hf Hf Hf O O O O O Hf O O O Hf O O Hf O O O O O O O O O O O O O Hf O O Hf O O O O O Hf O O O O O O O O Tm Al O Tm O Tm O O O Al O O O Al Tm O Al", "tags": "00000110011001011111111110001000100000011011111001110100100101001111111022111212111212111222212111111221221221112122111222122212221122221112211211111111111111111111", "positions_angstrom": [[9.438, 1.567, 7.486], [3.667, 6.087, 7.646], [10.252, 8.343, 5.866], [7.912, 2.169, 7.639], [0.241, 3.894, 8.768], [1.078, 7.868, 11.752], [7.706, 4.19, 13.803], [0.986, 3.529, 7.394], [6.335, 0.138, 7.401], [6.841, 6.013, 11.87], [6.53, 10.136, 15.03], [3.45, 8.221, 9.169], [4.907, 9.695, 5.509], [1.43, 2.053, 10.832], [9.073, 8.654, 8.365], [0.074, 5.294, 13.692], [0.621, 4.962, 12.187], [7.917, 1.435, 10.753], [9.982, 4.581, 11.16], [4.081, 9.956, 13.097], [3.98, 2.183, 11.834], [6.318, 7.165, 10.876], [6.569, 4.697, 12.734], [1.476, 6.262, 11.732], [9.555, 4.665, 9.584], [6.342, 1.71, 7.756], [2.511, 9.424, 8.579], [1.383, 8.343, 6.069], [0.611, 8.129, 13.242], [2.467, 2.821, 7.516], [5.47, 8.047, 7.449], [5.261, 2.635, 6.94], [6.476, 3.51, 11.611], [9.355, 0.16, 6.706], [1.267, 4.969, 6.72], [10.402, 2.577, 6.63], [9.43, 6.233, 9.106], [3.481, 10.419, 5.921], [10.253, 1.352, 8.88], [1.727, 10.288, 9.656], [5.488, 6.568, 9.592], [2.72, 5.62, 6.399], [5.174, 4.842, 15.321], [8.13, 3.895, 9.601], [6.024, 2.191, 9.288], [5.242, 8.107, 11.639], [2.417, 2.446, 12.044], [7.583, 8.795, 6.121], [6.082, 9.27, 6.586], [8.761, 0.748, 11.954], [3.885, 8.508, 12.423], [9.148, 7.722, 9.67], [2.229, 6.995, 5.636], [10.136, 0.216, 11.266], [9.071, 9.065, 6.777], [2.196, 9.582, 5.35], [9.247, 9.697, 14.955], [1.453, 8.596, 7.675], [3.56, 4.339, 5.733], [7.696, 7.882, 10.391], [3.37, 10.364, 7.561], [-0.078, 8.08, 10.623], [4.518, 7.212, 8.458], [3.714, 2.834, 6.42], [3.533, 7.59, 13.742], [9.008, 1.922, 13.025], [7.741, 9.461, 14.231], [7.138, 2.784, 10.313], [5.239, 4.975, 13.681], [0.613, 0.845, 10.14], [7.938, 10.087, 12.702], [3.457, 1.497, 5.49], [-0.578, 9.196, 21.208], [2.927, 1.422, 21.416], [3.771, 5.617, 15.911], [6.475, 2.83, 17.589], [4.246, -0.024, 18.928], [6.426, -0.051, 22.797], [4.569, 2.562, 19.663], [6.421, 9.195, 21.21], [7.75, 7.863, 14.173], [9.554, 3.25, 17.414], [1.166, 2.605, 19.625], [4.673, 6.356, 23.228], [5.973, 3.924, 19.083], [2.925, -0.052, 22.795], [8.185, 1.702, 17.944], [6.474, 9.489, 19.019], [0.67, 6.724, 17.625], [1.174, 7.787, 21.692], [8.174, 2.54, 21.712], [8.172, 3.914, 23.181], [1.175, 1.099, 23.232], [8.12, 6.822, 17.791], [4.674, 7.786, 21.692], [-0.568, 9.576, 19.016], [2.138, 1.918, 15.455], [5.88, 1.436, 15.922], [5.017, 6.685, 17.606], [2.871, 1.556, 19.111], [3.005, 8.931, 19.048], [6.423, 5.206, 22.807], [2.923, 5.206, 22.806], [4.751, 7.874, 19.511], [8.173, 6.355, 23.227], [4.672, 9.16, 23.159], [6.693, 5.765, 18.72], [1.172, 3.914, 23.181], [4.675, 2.538, 21.713], [9.775, 0.437, 17.469], [0.145, 1.923, 15.279], [8.22, 0.163, 19.414], [-0.577, 5.205, 22.805], [4.291, 4.874, 18.255], [2.922, 3.946, 21.227], [-0.575, -0.051, 22.795], [6.52, 8.12, 17.499], [4.809, 3.309, 15.688], [-0.757, 8.259, 17.47], [-0.577, 3.947, 21.226], [4.673, 3.914, 23.181], [6.424, 3.948, 21.226], [1.197, 7.837, 19.322], [-0.576, 1.424, 21.417], [8.177, 9.159, 23.16], [1.172, 6.355, 23.226], [2.839, 2.483, 17.364], [2.924, 6.67, 21.41], [-0.577, 6.669, 21.409], [8.174, 7.785, 21.692], [1.465, 4.927, 18.011], [8.261, 2.963, 19.576], [1.176, 2.538, 21.712], [8.175, 1.098, 23.234], [6.423, 6.669, 21.409], [6.426, 1.424, 21.418], [1.542, -0.093, 19.024], [-0.85, 5.863, 18.82], [-0.275, 3.969, 19.098], [4.677, 1.099, 23.234], [1.175, 9.161, 23.16], [3.508, 8.129, 17.216], [8.162, 8.13, 19.491], [2.919, 9.194, 21.207], [1.306, 7.131, 15.741], [1.809, 3.98, 15.499], [2.325, 1.633, 13.46], [9.747, 3.882, 15.372], [7.576, 2.392, 13.877], [1.893, 3.966, 12.426], [2.239, 5.897, 14.311], [2.526, 8.563, 11.522], [9.749, 7.477, 14.694], [6.244, 5.744, 16.16], [3.986, 0.798, 15.254], [7.864, 2.101, 15.602], [4.354, 1.184, 13.298], [9.374, 5.96, 16.301], [6.566, 0.37, 17.56], [5.94, 1.815, 13.774], [2.904, 4.302, 17.084], [3.164, 9.184, 15.235], [1.521, 10.371, 15.793], [-0.218, 0.29, 15.796]]}, "notes_on_the_results": {"known_limit": "Where our DFT code holds a lanthanide's 4f shell in the core, it uses pslibrary's PAW files with an added f projector. That projector was set by agreement with VASP, so a repeat in VASP isn't wholly independent. "}, "run_times": ["melt and quench of 2 cells with the learned potential PET-MAD, 64 runs (164 atoms): 3,037 to 5,929 s each on 4 vCPUs (AMD EPYC, Intel Xeon).", "r²SCAN relaxation in our DFT code, 127 runs (164 atoms): 94 to 840 s each on 16 vCPUs (AMD EPYC, Intel Xeon).", "HSE06 single point in our DFT code, 4 runs (164 atoms): 530 to 1,198 s each on 16 vCPUs (AMD EPYC, Intel Xeon)."]}